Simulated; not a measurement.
{"formula": "LaY2Au2Zn2Si4", "space_group": "Immm", "property": "Mössbauer parameters", "of": {"nucleus": "197Au"}, "method": {"name": "r²SCAN", "program": "dft", "known_error": "Those of linear gold(I) were 11 to 38% too small, and those of square-planar gold(III) up to 1.9 mm/s off, most of all where the measured one is near zero."}, "notes": ["Spin–orbit coupling is left out, which can move the gradients at and beside Au. In our tests it moved some heavy elements' by next to nothing, and Bi's in Bi₂Se₃ by over half."], "values": {"sites": {"Au": {"isomer_shift_mm_per_s": null, "quadrupole_splitting_mm_per_s": -1.24, "Vzz_1e21_V_per_m2": -11.3, "asymmetry": 0.43, "Vzz_axis": "along c"}}}, "structure": {"cell": {"a": 4.182, "b": 4.241, "c": 24.492}, "sites": [["La", "2a", 0, 0, 0], ["Y", "4j", 0.5, 0, 0.1466], ["Au", "4i", 0, 0, 0.2514], ["Zn", "4j", 0.5, 0, 0.404], ["Si", "4i", 0, 0, 0.451], ["Si", "4j", 0.5, 0, 0.3095]], "relaxed_in": "r²SCAN", "starting_structure": "a calculated one from the Open Quantum Materials Database"}, "ground_state": {"method": "r²SCAN", "program": "dft", "energy_above_hull_meV_per_atom": 86, "magnetic_order": "none"}, "notes_on_the_results": {"notes": ["The parameters are for atoms at rest. Velocities are for the γ ray of 77.3 keV. The splitting has the sign of eQVzz, for the ground level's tabulated quadrupole moment Q of +547 mb (Stone, IAEA, INDC(NDS)-0833, 2021).", "At Au the isomer shift comes out as +2.10 mm/s.", "By Löwdin's projections in the DFT code, Au's d orbitals hold 9.58 electrons, and dxy + dx²−y² − (dxz + dyz)/2 − dz² is +0.04, with z along the axis of Vzz. These counts move charge from anions to cations, so they compare only between sites with like neighbours, and to about 0.03 electron. A positive imbalance makes Vzz more positive, but uneven p orbitals, which aren't counted, often outweigh it.", "The isomer shift is against a source in Pt, from the density at the nucleus by a straight line that is fitted to the measured shifts of 12 sites. It misses those by nearly a fifth of their range, so the shift isn't given as a value."]}, "run_times": {"this_property": ["r²SCAN single point with electric field gradients (11 atoms, 880 k-points): 2.0 min on 4 vCPUs (Intel Xeon).", "r²SCAN single point with electric field gradients on a coarser k-mesh as a check (11 atoms, 400 k-points): 52 s on 4 vCPUs (Intel Xeon).", "r²SCAN single point (11 atoms, 400 k-points): 38 s on 4 vCPUs (Intel Xeon).", "Together these used 14 vCPU-minutes."]}}